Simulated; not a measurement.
{"formula": "AgCd2AlTe4", "space_group": "I-42m", "property": "refractive index and optical absorption", "method": {"name": "r²SCAN+rVV10 by independent particles, moved to HSE06's gap, without excitons, local fields, phonons or spin–orbit coupling", "program": "dft", "known_error": "In our tests on 54 crystals with direct gaps over 1.2 eV, it missed the refractive index measured below the gap by 3% on average, while Abbe numbers were about a quarter too high, and absorption near the edge was often only half the measured."}, "notes": ["If p, d or f levels of Te form a band edge, spin–orbit coupling mixes them, which can shrink the spread between polarisations.", "The onsets share the error of HSE06's gap. In our tests on 80 compounds of Cu or Ag, HSE06 missed the measured gap by 0.35 eV on average, and was usually too narrow.", "The remaining notes are on the crystal's structure and ground state.", "r²SCAN+rVV10 puts Cu's and Ag's filled d levels too high, so such a compound's gap is typically 0.6 to 1.1 eV too narrow, and can close.", "With spin–orbit coupling a gap in r²SCAN+rVV10 is usually too narrow, so it needn't be nearer the real one than the gap without."], "caution": "Some of these results are doubtful; see the notes after them.", "structure": {"cell": {"a": 6.431, "c": 12.524}, "sites": [["Ag", "2a", 0, 0, 0], ["Cd", "4d", 0, 0.5, 0.25], ["Al", "2b", 0, 0, 0.5], ["Te", "8i", 0.239, 0.239, 0.3825]], "relaxed_in": "r²SCAN+rVV10", "starting_structure": "a calculated one, made by putting other elements into a structure from the Materials Project or the Crystallography Open Database and relaxing it with the learned potential PET-OMat"}, "values": {"refractive_index_at_long_wavelengths": 2.7, "electronic_permittivity": 7.27, "refractive_index_at_589_nm": 3.07, "refractive_index_at_589_nm_by_polarisation": {"across c": 3.08, "along c": 3.06}, "birefringence_at_long_wavelengths": 0.012, "birefringence_at_589_nm": 0.02, "abbe_number": null, "onset_of_direct_absorption_at_1_per_μm_eV": 1.93, "onset_above_band_gap_eV": 0.1, "onset_of_direct_absorption_at_10_per_μm_eV": 2.91, "direct_absorption_at_589_nm_per_μm": 2.8, "efficiency_of_an_ideal_solar_cell_0.5_μm_thick_by_direct_absorption_percent": 23.2}, "ground_state": {"method": "r²SCAN+rVV10", "program": "dft", "energy_above_hull_meV_per_atom": 1, "magnetic_order": "none"}, "notes_on_the_results": {"notes": ["Every transition is moved up by 0.42 eV, which makes the least direct gap 1.83 eV, as in HSE06. That is also its band gap.", "The transition across r²SCAN+rVV10's least direct gap, at Γ, is allowed: its Kane energy 2|p|²/m is 3.5 eV, as a mean over polarisations (0.00 across c and 11 along c). Another strong transition lies only 0.10 eV higher, and isn't counted.", "Some polarisation reaches 1 per μm at 1.86 eV, and at 1.95 eV all of them do, a spread of 0.09 eV. By axis, it is first reached at 1.95 eV across c and 1.86 eV along c.", "Up to 9 eV, the mean ε₂, smoothed, has peaks of 7.5 at 3.4 eV and 12 at 4.7 eV.", "Light of 589 nm lies above the direct gap, so the index there is the real part of a complex one, which we haven't tested and which can change fast with the wavelength. The mean index rises by 0.1711 from 656 to 486 nm, for an Abbe number of 12.1, which doesn't count, since the crystal absorbs at or near those wavelengths.", "Sunlight (AM1.5G) offers 18.9 mA/cm² above the band gap of 1.83 eV, of which a film 500 nm thick on a mirror, with no reflection at its front, absorbs 16.6. With only the radiative loss of a perfect absorber with that gap, a film's efficiency would be 23.2%.", "Spin–orbit coupling, which is left out, narrows the least direct gap by 0.25 eV, and may move the onsets by as much. The absorption at 589 nm could then be much stronger."]}, "run_times": {"this_property": ["HSE06 single point with band energies (8 atoms, 75 k-points, bands at 1 k-point): 62 s on 16 vCPUs (AMD EPYC).", "r²SCAN+rVV10 single point with independent-particle optics, 2 runs (8 atoms, 75 k-points): 23 s (1 k-point for the optics, 14 empty bands) and 96 s (46 empty bands) on 4 vCPUs (AMD EPYC).", "Together these used 24 vCPU-minutes."]}}